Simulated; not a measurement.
{"film": "amorphous In–Ga–Zn oxide (In:Ga:Zn = 1:1:4)", "defect": "one added H", "method": "Plane-wave PAW DFT in VASP 6.6.1, with the potentials In_d, Ga_d_GW, Zn, O and H, at 450 eV, in a periodic amorphous cell of about 72 metal atoms, made self-consistent at the one k-point (¼, ¼, ¼). Each run begins with a rough one in PBEsol, which in a charged cell gives a BRMIX warning, as it starts from neutral atoms. Every run is a single point at a structure that r²SCAN relaxed in our DFT code, in a cell that a learned potential had quenched. A defect's structure is a minimum from a search about one site. It needn't be the lowest there, nor its charge the stable one. The cell has one defect for about 100 O, and a uniform background cancels any charge. Its O are matched to the perfect film's by the least movement, which also names any vacant site, and a distance from the defect is from the nearest of that site and its H. r²SCAN and LAK are meta-GGAs, and HSE06 is a screened hybrid. A shift is a core electron's binding energy, as XPS sees it, less its element's mean in the perfect cell. An initial-state shift has no hole, and is that of the depth of r²SCAN's 1s level, for the metals too. A shift with the hole comes from the cost in total energy of taking an electron from one atom's O 1s, In 3d, Ga 2p or Zn 2p shell and out of the cell, while the valence electrons relax, without spin, and the atoms and the other core electrons are held. That cost less the 1s level's depth is set against its mean over eight O, or two atoms of that metal, drawn at random from the perfect cell, and the difference is added to the initial-state shift. A defect's cell is aligned with the perfect one on the levels of the half of the atoms that lie furthest from the defect. The atoms described are any hydroxyl's O, the nearest metal to any H on metal and, where electrons are trapped, the nearby metal or pair of metals whose spheres gain most s electrons in r²SCAN. Beside an H, those must also match the metals that hold the electrons in our DFT code. If that leaves no O or no metal, the most changed one is added, which is that within 4 Å whose 1s level the defect moves most, up or down. In, Ga and Zn count as bonded to O within 2.65, 2.35 and 2.5 Å, and to H within 2.45, 2.2 and 2.25, and H to O within 1.3.", "film's_making": "The film is modelled by 6 cubic, periodic and stoichiometric cells of 156 atoms, with no surface and no hydrogen of their own. A learned potential cooled each from a melt, at 10 K/ps from 1,900 to 700 K, at no pressure. 2 more of this film's cells were dropped for beginning to crystallise. r²SCAN relaxed the cells to zero pressure, though a cube keeps a shear stress of about 1 GPa, and aged them: it put a vacancy (neutral, and +2) or a proton at each O, or a hydride beside each metal atom, relaxed, undid that and relaxed again, and kept any form that was over 0.04 eV lower with no O–O or metal–metal bond. A wider search can still find lower ones. A sputtered or ALD film isn't made so, and its structure may differ.", "known_errors": "An initial-state shift can have the wrong sign beside a defect: in our first 450 or so defects, r²SCAN's hole added 0.4 to 1.0 eV at a hydroxyl, and took 0.3 to 1.0 eV from a metal with trapped electrons, 0.2 ± 0.1 from a hydride's metal and 0.1 ± 0.2 from an O beside a vacancy. Beside a charged defect that was alone, with no free carriers, the shifts would be roughly 0.2 eV higher for each positive charge and lower for each negative one, which can be 100% of them, and that isn't added. The few drawn atoms leave the zero of the shifts with a hole unsure by about 0.04 eV, or 8% of a shift of 0.5 eV. In five defects' cells, a cutoff of 600 eV or four k-points moved r²SCAN's shifts by at most 0.01 eV, or 2% of their mean size. Between gases, such shifts were within about 5% of those of PySCF with all electrons, though each metal had only two or three gases. No larger cell was tried, and no second code has repeated a film.", "lab_check": "Against hydroxyls' measured O 1s shifts in eight crystalline hydroxides and oxyhydroxides, r²SCAN's were 14% (0.16 eV) off on average, mostly too small, which passes our bar of 25%. LAK's and HSE06's were 12% off. In amorphous InGaZnO₄, ZnGa₂O₄ and ZnAl₂O₄, seven separations of O 1s from a metal's line, less the same in that metal's own oxide, were 92% (0.23 eV) off in r²SCAN, which misses that bar, though the sources themselves scatter by 0.1 to 0.3 eV. The shifts of metal–metal bonds in GaSe and InSe had the right sign and were 33% too small, but are too few for a test. No shift at a vacancy or a hydride was checked.", "series": "XPS shifts: added H atoms in amorphous In–Ga–Zn oxide (In:Ga:Zn = 1:1:4)", "cell": {"name": "cell 2, site 119", "atoms_with_no_defect": "In12 Ga12 Zn48 O84", "side_Å": 12.43, "film's_density_g/cm³": 5.7}, "charge": "−1", "hydrogen_is": "H on metal", "atoms_within_4_Å_of_the_defect_or_described_below,_by_their_numbers_in_this_cell,_xyz_in_Å": "H 156: 0.00 0.00 0.00; In 0: -1.63 -0.74 -0.17; In 7: 1.74 0.67 0.85; O 103: 2.25 -0.07 -1.15; O 119: -2.25 0.22 1.71; O 111: 0.17 2.28 1.75; O 102: 0.00 -2.73 -1.03; O 113: 1.05 -0.03 2.73; O 124: -1.69 -0.56 -2.36; Zn 44: 1.54 1.55 -2.07; Zn 68: 1.78 -1.97 -1.46; O 94: -1.33 -2.36 1.48; O 84: 1.91 2.47 -0.30; Zn 69: -0.91 -0.87 2.90; O 137: -2.52 2.37 -0.20; O 134: -0.23 2.08 -2.81; Ga 14: -0.18 -3.52 0.62; In 2: -1.94 2.33 1.95; Zn 67: -1.35 3.03 -1.53; O 126: -3.73 -1.07 -0.39; Zn 55: 0.86 3.75 0.74", "about_this_form": ["This form came from a search for H on metal, which usually isn't the lowest at this charge: in r²SCAN a hydroxyl beside a metal–metal bond is often lower.", "The film doesn't go back once this defect is undone, so its changes include a lasting rearrangement."], "atoms": [{"line": "O 1s of atom 103", "is": "the most changed O within 4 Å", "neighbours_(and_how_many_O_each_metal_has)": "Zn at 1.98 Å (4 O), Zn at 1.99 Å (4 O), In at 2.19 Å (5 O), In at 2.40 Å (6 O)", "from_the_defect_Å": 2.53, "in_the_perfect_film": "Zn at 2.03 Å (4 O), Zn at 2.03 Å (4 O), In at 2.10 Å (5 O), In at 2.18 Å (6 O)", "moved_from_there_Å": 1.87, "initial-state_shift_in_r²SCAN_eV": -0.46, "of_which_the_change_from_the_perfect_film_eV": -0.6, "shift_with_the_hole_eV": {"r²SCAN": -0.74, "LAK": -0.76, "HSE06": -0.75}}, {"line": "In 3d of atom 0", "is": "the nearest metal to an H on metal", "neighbours": "O at 2.13, 2.19, 2.21 and 2.33 Å; H at 1.80 Å; nearest metal Zn at 3.07 Å", "from_the_defect_Å": 1.8, "in_the_perfect_film": "O at 2.18, 2.18, 2.18, 2.19, 2.37 and 2.38 Å; nearest metal Zn at 3.08 Å", "moved_from_there_Å": 0.21, "initial-state_shift_in_r²SCAN_eV": 0.44, "of_which_the_change_from_the_perfect_film_eV": 0.05, "shift_with_the_hole_eV": {"r²SCAN": 0.23, "LAK": 0.26, "HSE06": 0.23}}], "other_atoms_within_4_Å": {"columns": "the atom (and its neighbours), its distance from the defect in Å, its initial-state shift in r²SCAN, and the change in that from the perfect film, in eV", "rows": ["In 7 (5 O and 1 H, was 5 O) 2.05 0.29 0.17", "O 119 (In2Zn2) 2.84 -0.47 -0.20", "O 111 (In3Zn) 2.88 -0.56 -0.28", "O 102 (GaZn2, was InGaZn2) 2.91 0.32 -0.07", "O 113 (In3Zn) 2.93 -0.29 0.02", "O 124 (InGaZn) 2.95 -0.24 0.00", "Zn 44 (4 O) 3.01 0.28 -0.25", "Zn 68 (4 O) 3.04 -0.30 -0.57", "O 94 (InGaZn2) 3.09 -0.03 0.04", "O 84 (InZn3) 3.14 -0.35 -0.28", "Zn 69 (5 O) 3.16 -0.17 0.15", "O 137 (InGaZn) 3.46 0.09 0.05", "O 134 (Zn4) 3.50 0.77 -0.02", "Ga 14 (4 O) 3.58 -0.35 -0.03", "In 2 (6 O) 3.61 -0.49 -0.11", "Zn 67 (4 O) 3.65 0.56 0.01", "O 126 (InZn3) 3.90 0.05 0.07", "Zn 55 (4 O) 3.92 0.03 -0.33"]}, "initial-state_shifts_in_r²SCAN_of_the_cell's_84_O": {"mean_change_from_the_perfect_film_of_the_11_within_4_Å_eV": -0.11, "greatest_eV": {"here": 1.3, "at_the_same_sites_in_the_perfect_film": 1.3}, "number_over_+0.8_eV": {"here": 3, "at_the_same_sites_in_the_perfect_film": 3}}, "rough_addition_to_the_shifts_beside_the_defect_if_it_were_alone,_with_no_background_or_free_carriers,_as_a_point_charge_in_the_film's_calculated_static_permittivity_eV": -0.22, "mean_seconds_for_one_hole_on_16_vCPUs,_with_the_last_two_starting_from_r²SCAN's_orbitals": {"the start in PBEsol": 266, "r²SCAN": 396, "LAK": 329, "HSE06": 2712}, "run_times": ["r²SCAN ground state, with core levels and field gradients, in VASP, 2 runs (156 to 157 atoms): 478 to 633 s each on 16 vCPUs (AMD EPYC).", "single points with a core hole in r²SCAN, then LAK, then HSE06, in VASP, 2 runs (157 atoms): 2,544 to 4,865 s each on 16 vCPUs (AMD EPYC, Intel Xeon).", "LAK ground state, with core levels and field gradients, in VASP (157 atoms): 655 s on 16 vCPUs (AMD EPYC).", "HSE06 ground state, with core levels and field gradients, in VASP (157 atoms): 2,200 s on 16 vCPUs (Intel Xeon)."]}